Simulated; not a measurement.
{"formula": "CsCu2Br3", "space_group": "Cmcm", "property": "Seebeck coefficient against doping and temperature", "of": {"carriers": "holes"}, "method": {"name": "Boltzmann equation at a constant relaxation time, on r²SCAN's bands with spin–orbit coupling and without rVV10", "program": "The DFT code and BoltzTraP2 26.3.1", "known_error": "In our only tests with gaps over 1 eV in r²SCAN, on three oxides and TiCoSb, whose gaps reach 2.2 eV, it fell short of all 14 measured coefficients, typically by a third."}, "notes": ["BoltzTraP2 interpolated the bands from 73 k-points that symmetry leaves distinct, and misses further points near the edges by about 1 meV.", "Each mass is that of one parabolic band with as many holes and the same conductivity or Seebeck coefficient.", "The values without an axis are for grains of all orientations side by side.", "While one sign of carrier conducts, the coefficient depends on how the relaxation time changes with energy, and not on its length. The second set of values has scattering in proportion to the density of states, which in doped crystals missed measurements by more, nearly always falling short, and sometimes had the wrong sign.", "The highest power factor is sought among the dopings of 10¹⁷ to 10²¹ per cm³ that give the coefficient the carriers' own sign, and leave the Fermi level within 0.5 eV of the gap.", "Doping only moves the Fermi level in the static crystal's bands, which is crude at 10²¹ per cm³. Phonon drag and polarons are left out, and whether the crystal can be so doped or so heated isn't calculated.", "The remaining notes are on the crystal's structure and ground state.", "r²SCAN binds monovalent Cu in halides too weakly against divalent Cu and the metal, by 0.3 to 0.5 eV for each Cu atom in our tests against measurement. So it makes the real CuCl, CuBr and CuI unstable, and halides with less Cu too stable.", "r²SCAN+rVV10 puts Cu's and Ag's filled d levels too high, so such a compound's gap is typically 1 to 2 eV too narrow, and can close."], "caution": "The crystal's structure or ground state is in some doubt; see the notes after the results.", "structure": {"cell": {"a": 9.556, "b": 12.222, "c": 5.733}, "sites": [["Cs", "4c", 0, 0.1679, 0.25], ["Cu", "8e", 0.365, 0, 0], ["Br", "4c", 0, 0.6316, 0.25], ["Br", "8g", 0.2201, 0.8839, 0.25]], "relaxed_in": "r²SCAN+rVV10", "starting_structure": "a measured one from the Crystallography Open Database"}, "values": {"net_doping_per_cm3": [1e+18, 1e+19, 1e+20, 1e+21], "seebeck_coefficient_microvolt_per_K": {"300 K": [603, 406, 220, 77], "600 K": [697, 499, 303, 117], "900 K": [745, 547, 349, 156]}, "seebeck_coefficient_with_scattering_by_density_of_states_microvolt_per_K": {"300 K": [524, 327, 143, 32], "600 K": [631, 433, 239, 71], "900 K": [692, 494, 297, 110]}, "seebeck_coefficient_by_axis_microvolt_per_K": {"a": {"300 K": [573, 375, 185, 30], "600 K": [654, 456, 260, 71], "900 K": [706, 508, 310, 118]}, "b": {"300 K": [620, 423, 236, 77], "600 K": [698, 500, 303, 105], "900 K": [735, 536, 338, 138]}, "c": {"300 K": [629, 432, 246, 104], "600 K": [730, 532, 335, 148], "900 K": [775, 577, 379, 185]}}, "conductivity_over_relaxation_time_1e18_per_ohm_m_s": {"300 K": [0.01, 0.099, 0.93, 6.4], "600 K": [0.0065, 0.064, 0.62, 4.8], "900 K": [0.0042, 0.042, 0.41, 3.3]}, "conductivity_over_relaxation_time_by_axis_1e18_per_ohm_m_s": {"a": {"300 K": [0.012, 0.12, 1.1, 4.5], "600 K": [0.0058, 0.058, 0.54, 3.1], "900 K": [0.0031, 0.031, 0.3, 2.1]}, "b": {"300 K": [0.009, 0.09, 0.87, 7.0], "600 K": [0.0063, 0.063, 0.61, 4.8], "900 K": [0.004, 0.04, 0.39, 3.1]}, "c": {"300 K": [0.0087, 0.087, 0.85, 7.6], "600 K": [0.0072, 0.072, 0.71, 6.4], "900 K": [0.0054, 0.054, 0.54, 4.8]}}, "fermi_level_below_the_valence_band_top_eV": {"300 K": [-0.12, -0.06, 0.01, 0.11], "600 K": [-0.31, -0.19, -0.06, 0.08], "900 K": [-0.53, -0.35, -0.17, 0.03]}, "conductivity_mass_in_electron_masses": {"300 K": [2.8, 2.8, 3.0, 4.4], "600 K": [4.4, 4.4, 4.5, 5.9], "900 K": [6.7, 6.7, 6.9, 8.5]}, "seebeck_mass_in_electron_masses": {"300 K": [2.3, 2.4, 2.4, 2.7], "600 K": [2.4, 2.4, 2.4, 2.2], "900 K": [2.3, 2.3, 2.3, 2.2]}, "highest_power_factor_over_relaxation_time_1e10_W_per_m_K2_s": {"300 K": 5.2, "600 K": 8.1, "900 K": 8.6}, "doping_at_that_power_factor_per_cm3": {"300 K": 3e+20, "600 K": 4e+20, "900 K": 6e+20}, "seebeck_coefficient_at_that_power_factor_microvolt_per_K": {"300 K": 146, "600 K": 183, "900 K": 194}, "gap_of_these_bands_eV": 1.92}, "ground_state": {"method": "r²SCAN+rVV10", "program": "dft", "energy_above_hull_meV_per_atom": 1, "magnetic_order": "none"}, "notes_on_the_results": {"notes": ["The bands have a gap of 1.92 eV, against a gap of 1.93 eV without spin–orbit coupling.", "Within 0.3 eV of their top, the valence bands have maxima at Γ (one valley).", "The remaining notes are on the crystal's structure and ground state.", "Its volume ends 5% smaller than in the measured structure from which it began, which is beyond the usual error."]}, "run_times": {"this_property": ["r²SCAN single point, 2 runs (12 atoms): 6 s (32 k-points) and 18 s (120 k-points) on 4 vCPUs (Intel Xeon 6975P-C).", "r²SCAN single point with band energies, 2 runs (12 atoms, 32 k-points): 9 s (bands at 4 k-points) and 12 s (bands at 55 k-points) on 4 vCPUs (Intel Xeon 6975P-C).", "r²SCAN+SOC single point with band energies, 3 runs (12 atoms, 32 k-points): from 15 s (bands at 27 k-points) to 19 s (bands at 45 k-points) on 16 vCPUs (AMD EPYC), summing to 52 s.", "BoltzTraP2, band interpolation and Boltzmann transport (12 atoms, 15 bands, 73 irreducible k-points): 5 s on 4 vCPUs (Intel Xeon).", "BoltzTraP2, band interpolation and search for valleys (12 atoms, 15 bands, 73 irreducible k-points): 2 s on 4 vCPUs (Intel Xeon).", "Together these used 17 vCPU-minutes."]}}